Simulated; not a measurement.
{"formula": "MgSnMoO6", "space_group": "P4_2nm", "property": "spin–orbit splittings at the band edges", "method": {"name": "r²SCAN with spin–orbit coupling", "program": "dft", "known_error": "In our tests on 11 semiconductors with no atom heavier than tellurium, r²SCAN's split-off energies were typically 5% under the measured ones (in Carrier and Wei, arXiv:cond-mat/0403409), while its gaps are usually too narrow, and its spin splittings have had only one test against measurement (Sakano et al., arXiv:1205.3005)."}, "notes": ["The bands, and so the gap, were made self-consistent with spin–orbit coupling, with no atom moved.", "The remaining notes are on the crystal's structure and ground state.", "The gap in r²SCAN is typically 20 to 30% too narrow, by our tests."], "values": {"r²SCAN_gap_without_the_coupling_eV": 1.51, "r²SCAN_gap_with_the_coupling_eV": 1.51, "valence_top_at": "Γ", "conduction_bottom_at": "Γ", "valence_spin_splitting_meV": 0, "valence_spin_splitting_coefficient_α_eV_Å": "under 0.05", "conduction_spin_splitting_meV": 0, "conduction_spin_splitting_coefficient_α_eV_Å": "under 0.05"}, "structure": {"cell": {"a": 4.719, "c": 9.175}, "sites": [["Mg", "2a", 0, 0, 0], ["Sn", "2a", 0, 0, 0.3296], ["Mo", "2a", 0, 0, 0.6678], ["O", "4c", 0.1892, 0.1892, 0.508], ["O", "4c", 0.1936, 0.1936, 0.8175], ["O", "4c", 0.2102, 0.2102, 0.1674]], "relaxed_in": "r²SCAN", "starting_structure": "a calculated one from the Alexandria database"}, "ground_state": {"method": "r²SCAN", "program": "dft", "energy_above_hull_meV_per_atom": 110, "magnetic_order": "none"}, "notes_on_the_results": {"notes": ["Without the coupling, neither edge is a threefold level that lies clear of the other bands, so no split-off energy is given.", "Spins at the valence edge: the band's two branches lie within 1 meV of each other. Near Γ they have no splitting that is linear in k, or one with a coefficient under 0.05 eV Å.", "Spins at the conduction edge: the band's two branches lie within 1 meV of each other. Near Γ they have no splitting that is linear in k, or one with a coefficient under 0.05 eV Å. The fit gives about 0.014, which is too small to be resolved here."]}, "run_times": {"this_property": ["r²SCAN+SOC single point with band energies (18 atoms, 75 k-points, with a search for the band edges over many further k-points): 32 s on 16 vCPUs (AMD EPYC)."]}}